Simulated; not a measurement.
{"formula": "SrAlO(BO3)", "space_group": "Pccn", "property": "relaxed structure and formation energy", "method": {"name": "r²SCAN", "program": "dft", "known_error": "On oxides and halides in our tests, it missed measured formation enthalpies by 0.07 eV per atom and volumes by 1% on average. Its competing phases and elements may have used one too. Put on one zero, their energies agreed within 0.13 meV per atom in nine of ten, but about one magnetic run in fifty ended in another state."}, "notes": ["The hull is built from a list of measured and predicted phases of these elements, in the same method. Most of those were relaxed by a learned potential and then loosely by DFT, which in a few left the potential's cell as it was.", "A label such as O1 counts that element's sites, in the structure's order.", "The formation energy is relative to fcc Sr (ferromagnetic in r²SCAN, unlike the real metal; the moments lower that metal by about 8 meV per Sr atom), fcc Al, α-rhombohedral B and O₂ molecules.", "The relaxed crystal is itself among the listed phases, one from the Materials Project.", "The gap in r²SCAN is typically 20 to 30% too narrow, by our tests."], "caution": "Some of these results are doubtful; see the notes after them.", "structure": {"cell": {"a": 8.894, "b": 14.256, "c": 5.799}, "sites": [["Sr", "8e", 0.081, 0.1508, 0.2102], ["Al", "8e", 0.2091, 0.5712, 0.6282], ["B", "8e", 0.0977, 0.0873, 0.7136], ["O", "8e", 0.0262, 0.5384, 0.7188], ["O", "8e", 0.1164, 0.1801, 0.7629], ["O", "8e", 0.1965, 0.6244, 0.3571], ["O", "8e", 0.2093, 0.0429, 0.5856]], "relaxed_in": "r²SCAN", "before_relaxation": {"source": "a calculated one from the Materials Project", "space_group": "Pccn", "cell": {"a": 8.925, "b": 14.651, "c": 5.807}, "sites": [["Sr", "8e", 0.0797, 0.1524, 0.1878], ["Al", "8e", 0.2076, 0.5722, 0.6297], ["B", "8e", 0.0982, 0.0887, 0.6821], ["O", "8e", 0.0196, 0.5453, 0.7126], ["O", "8e", 0.1112, 0.1823, 0.6738], ["O", "8e", 0.1952, 0.6252, 0.3568], ["O", "8e", 0.2132, 0.0394, 0.576]]}}, "values": {"formation_energy_eV_per_atom": -3.062, "energy_above_hull_meV_per_atom": 70, "cohesive_energy_eV_per_atom": 6.34, "band_gap_eV": 4.96, "gap_is_direct": false, "least_direct_gap_eV": 4.97, "density_g_per_cm3": 3.42, "volume_Å3_per_atom": 13.13, "magnetic_order": "none", "dimensions_of_bonding": 3, "is_polar": false, "nearest_neighbours_Å": {"B–O": 1.36, "Al–O": 1.74, "Sr–O": 2.45}, "neighbours": {"Sr": "7 O at 2.45 to 2.90 Å [1 more O at 3.11 Å]", "Al": "4 O at 1.74 to 1.80 Å [AlO₄ tetrahedron, angles 100 to 122°]", "B": "3 O (2 at 1.36 and 1 at 1.39 Å)", "O1": "1 B at 1.36 Å, 1 Al at 1.77 Å (B–O–Al 134°) and 1 Sr at 2.74 Å", "O2": "1 B at 1.36 Å and 3 Sr (1 at 2.45, 1 at 2.65 and 1 at 2.74 Å)", "O3": "2 Al at 1.74 and 1.75 Å (118° apart) and 1 Sr at 2.53 Å", "O4": "1 B at 1.39 Å, 1 Al at 1.80 Å (B–O–Al 129°) and 2 Sr at 2.52 and 2.90 Å"}, "shortest_distances_of_other_pairs_Å": {"Al–Al": 2.99, "Sr–B": 3.0, "Sr–Al": 3.4}, "lowest_mixture_of_other_formulas": [{"formula": "Sr3(BO3)2", "space_group": "R-3c", "share_of_atoms": 0.402, "formation_energy_eV_per_atom": -3.097, "structure_is_from": "the Materials Project"}, {"formula": "SrAl12O19", "space_group": "P6_3/mmc", "share_of_atoms": 0.319, "formation_energy_eV_per_atom": -3.321, "structure_is_from": "the Materials Project"}, {"formula": "SrAlB3O7", "space_group": "Cmme", "share_of_atoms": 0.279, "formation_energy_eV_per_atom": -2.965, "structure_is_by_analogy": true}], "energy_above_that_mixture_meV_per_atom": 70}, "notes_on_the_results": {"notes": ["DFT reaches this structure both by itself and after a learned potential has taken the relaxation's first steps. No distortion of lower symmetry was looked for, except any that an order of spins or orbitals brings, so the crystal may be unstable against one.", "The crystal's relaxation moved far from the starting structure.", "Through its 7 O, Sr shares edges with 3 Sr, 1 Al and 1 B, and corners with 2 Sr, 3 Al and 4 B. Through its 4 O, Al shares an edge with 1 Sr, and corners with 3 Sr, 2 Al (Al–O–Al 118°) and 2 B. Through its 3 O, B shares an edge with 1 Sr, and corners with 4 Sr and 2 Al.", "Another structure of this formula, one from OQMD in space group Pccn too but with its atoms arranged differently, lies 69 meV per atom below the crystal. That structure has a formation energy of −3.131 eV per atom and 13.7 Å³ per atom, and is listed with 56 atoms in its primitive cell. On its own mesh of k-points, that structure's gap is 5.4 eV in r²SCAN.", "No moments survive from a start with parallel spins.", "The band gap is indirect, from the zone-boundary point k = (0.5, 0.5, 0) to Γ. The least direct gap lies at Γ. Here k is in the reciprocal axes of the conventional cell."]}, "run_times": {"relaxation_and_ground_state": ["The learned potential PET-MAD, first guess at the structure, which DFT may not use (56 atoms): 21 s on 4 vCPUs (AMD EPYC).", "r²SCAN single point, 3 runs (56 atoms): from 16 s to 18 s (both of those: 12 k-points, spin-polarised) on 16 vCPUs (AMD EPYC), summing to 51 s.", "r²SCAN relaxation, 2 runs (56 atoms, 12 k-points): 17 s (6 steps) and 17 s (7 steps) on 16 vCPUs (AMD EPYC).", "r²SCAN single point with band energies, 2 runs (56 atoms, 12 k-points): 46 s (bands at 81 k-points) and 75 s (bands at 33 k-points) on 16 vCPUs.", "Together these used 56 vCPU-minutes."]}}